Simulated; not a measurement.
{"formula": "ScCuAu4Al2", "space_group": "R-3m", "property": "Bader charges", "method": {"name": "r²SCAN, with Bader's analysis of the density", "program": "our DFT code", "known_error": "In our tests on over 100 crystals, our DFT code's and VASP's mean charges of an element differed by 0.01 e in the median, and by about 0.3 e at most, in perchlorates, where our DFT code's match a calculation with all the electrons."}, "notes": ["Sites are numbered by element in the order of the structure's list, and are given only where an element's atoms differ by 0.05 e or more.", "A Bader charge is not an oxidation state: in a salt it's usually smaller, and in an alloy it also counts how the atoms share the space.", "Our own script averages the atoms' charges, and gives any maximum of the density on a bond between two like atoms of a non-metal or metalloid to those atoms.", "Electrons between the atoms, as in an electride, count as an atom's unless the density has a maximum there.", "The values leave out spin–orbit coupling."], "values": {"mean_charges_e": {"Sc": 1.67, "Cu": 0.33, "Au": -1.38, "Al": 1.76}, "charges_of_unlike_sites_e": {"Au1": -1.14, "Au2": -1.62}, "mean_basin_volumes_Å3": {"Sc": 10.8, "Cu": 11.0, "Au": 24.0, "Al": 7.8}}, "structure": {"cell": {"a": 4.406, "c": 23.823}, "sites": [["Sc", "3a", 0, 0, 0], ["Cu", "3b", 0, 0, 0.5], ["Au", "6c", 0, 0, 0.1285], ["Au", "6c", 0, 0, 0.3891], ["Al", "6c", 0, 0, 0.2449]], "relaxed_in": "r²SCAN", "starting_structure": "a calculated one from the Alexandria database"}, "ground_state": {"method": "r²SCAN", "program": "our DFT code", "energy_above_hull_meV_per_atom": 85, "magnetic_order": "none"}, "run_times": {"this_property": ["Our DFT code, r²SCAN single point with Bader charges (8 atoms, 864 k-points): 15 s on 4 vCPUs (AMD EPYC)."]}}